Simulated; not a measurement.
{"formula": "GaSb", "space_group": "P6_3mc", "property": "point defect", "of": {"defect": "O on Sb's site"}, "method": {"name": "HSE06 supercell at one k-point, with the atoms held where r²SCAN+rVV10 left them after a search in PBEsol, and corrected for its size", "program": "VASP 6.6.1, with our DFT code for the band gap and the permittivities, and pydefect 0.10.1 for the correction"}, "notes": ["Only the nearest neighbours are listed, so longer bonds may be left out.", "The remaining notes are on the crystal's structure and ground state.", "The ground state's two gaps alone don't show whether spin–orbit coupling has inverted the bands.", "With spin–orbit coupling a gap in r²SCAN+rVV10 is usually too narrow, unless the bands are inverted, so it needn't be nearer the real one than the gap without."], "caution": "Some of these results are doubtful; see the notes after them.", "structure": {"cell": {"a": 4.301, "c": 7.094}, "sites": [["Ga", "2b", "1/3", "2/3", 0], ["Sb", "2b", "1/3", "2/3", 0.3737]], "relaxed_in": "r²SCAN+rVV10", "starting_structure": "a calculated one from the Materials Project"}, "values": {"host_band_gap_eV": 0.74, "stable_charges": [1, -1], "transition_levels": [{"charges": "+1/-1", "above_valence_band_eV": 0.35, "below_conduction_band_eV": 0.39}]}, "ground_state": {"method": "r²SCAN+rVV10", "program": "our DFT code", "energy_above_hull_meV_per_atom": 12, "magnetic_order": "none"}, "notes_on_the_results": {"notes": ["Charges from +1 to −3 were calculated, in a supercell of 48 atoms whose images lie 11.2 Å apart. There, at one mean-value k-point, away from Γ, VASP relaxed 22 defect structures with PBEsol, and then, with r²SCAN+rVV10, the best at each charge that the defect held. A relaxation stops, often at its first step in the second functional, once it is predicted to gain under 4 meV more in the first or 8 meV in the second, and that gain is counted. One that runs out of steps may have up to 50 meV left. The size correction (after Kumagai and Oba) uses a static permittivity of 14.8 to 15.3 by axis. Across a direct gap of only 0.45 eV that permittivity may be too large, and so the correction too small.", "VASP then ran HSE06 on five of the defect's structures and on the perfect cell, with the atoms held. Those are the states that were stable in r²SCAN or might become so, and the hybrid hasn't tested any other charge. The valence-band top is the perfect cell's highest level, moved by r²SCAN's step from its k-point to the true top, and the gap of 0.7 eV is HSE06's by our DFT code. These values leave out spin–orbit coupling, which narrows the ground state's gap by 0.23 eV.", "As the Fermi level rises through the gap, the defect's charge goes from +1 to −1. (+1/−1) lies 0.35 eV above the valence-band top and 0.39 eV below the conduction-band bottom. It takes more than one electron at once (negative U), and there the charge 0 lies 0.14 eV higher.", "Counting from the valence-band top, the study from r²SCAN+rVV10's energies, in the same gap, has (+1/−1) at 0.13 eV.", "At a charge of +1, it has 3 Ga at 2.01 Å, where Sb had 4 Ga at 2.64 Å (of which 1 Ga is now 3.82 Å away), and lies 0.6 Å off the site. At a charge of −1, it has 3 Ga at 1.96 to 1.99 Å, where Sb had 4 Ga at 2.64 Å (of which 1 Ga is now 3.39 Å away), and lies 0.8 Å off the site, and one Ga atom has moved 1.7 Å towards the defect's site.", "The remaining notes are on the crystal's structure and ground state.", "The crystal lies 12 meV per atom above another structure of this formula, one from the Materials Project in space group F-43m.", "In r²SCAN+rVV10, a gap as narrow as this crystal's is often half the real one, or less."], "on_the_method": {"known_error": "Twenty donors' levels were 0.13 eV from measured ones on average, but the eight deeper than 0.1 eV were 0.3 off and the worst 1.2."}}, "run_times": {"this_property": ["Our DFT code, r²SCAN single point, 2 runs (4 atoms): 6 s (108 k-points) and 9 s (486 k-points) on 4 vCPUs.", "Our DFT code, r²SCAN single point with band energies, 2 runs (4 atoms, 245 k-points): 7 s (bands at 15 k-points) and 12 s (bands at 112 k-points) on 4 vCPUs (Intel Xeon).", "Our DFT code, HSE06 single point with band energies (4 atoms, 196 k-points, bands at 2 k-points): 27 s on 16 vCPUs (AMD EPYC).", "Our DFT code, r²SCAN single point with band energies (4 atoms, 196 k-points, bands at 4 k-points): 6 s on 4 vCPUs (AMD EPYC).", "Our DFT code, r²SCAN DFPT Γ-point phonons, permittivity and Born charges with their ground state (4 atoms, 486 k-points, 1,568-point k-mesh for the density and further k-points of its own for the field's response): 68 s on 16 vCPUs (AMD EPYC).", "pydefect, finite-size charge corrections, 26 runs: 2 to 3 s each on 4 vCPUs (AMD EPYC), summing to 58 s.", "Its runs, timed or not, include those on the perfect crystal, and the semilocal search for the defect's structures."]}}